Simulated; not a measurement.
{"formula": "HfNiB4", "space_group": "Pbam", "property": "orbital make-up of the electronic states", "method": {"name": "r²SCAN, with Löwdin's projections of the states", "program": "our DFT code", "known_error": "In our tests on 61 crystals, our DFT code and VASP agreed within 0.05 eV on a centre and 1 point on a share nine times in ten, but another choice of orbitals often changes a share by 10 to 60% of itself, and typically moves a centre by 0.1 eV, or by 0.3 for an early metal's d and 0.7 for a metal's p."}, "notes": ["Our DFT code projects the states on free atoms' orbitals, made orthogonal by Löwdin's method, and our own script averages over energy, so counts and shares are approximate.", "A shell's centre is the mean energy of the middle 80% of its filled states, over all its element's atoms, and its marks are the means around their 10% and 90% points. Its count includes its share of the bonds, so a formally empty shell has one too.", "Energies are from the Fermi level, and states are counted down to −12 eV, or −17 for Hf 5d and B 2p. A shell may have gaps between its marks, so its centre is a mean and needn't be a level. Weight in a distant band can pull a mark far out, and the centre too.", "Densities of states are of both spins, and are converged to about 5%, except beside narrow peaks and in dips. Those at the Fermi level are averaged over about 0.1 eV, so beside a steep edge they take in its tail.", "The rest of the states lies in shells that aren't named, such as most elements' outer s, or in no orbital, as between the atoms. Most metals' empty p shells aren't projected on, so their neighbours' counts and shares take in part of that weight.", "These states are calculated without spin–orbit coupling, which would split Hf 5d."], "structure": {"cell": {"a": 5.757, "b": 11.171, "c": 3.252}, "sites": [["Hf", "4g", 0.1256, 0.1517, 0], ["Ni", "4g", 0.1336, 0.4114, 0], ["B", "4h", 0.0264, 0.6943, 0.5], ["B", "4h", 0.117, 0.5489, 0.5], ["B", "4h", 0.133, 0.9682, 0.5], ["B", "4h", 0.2109, 0.8132, 0.5]], "relaxed_in": "r²SCAN", "starting_structure": "a calculated one from the Alexandria database"}, "values": {"filled_shells": {"Hf 5d": {"electrons_per_atom": 2.9, "centre_eV": -4.59, "lower_mark_eV": -10.3, "upper_mark_eV": -0.8}, "Ni 3d": {"electrons_per_atom": 8.7, "centre_eV": -3.08, "lower_mark_eV": -5.4, "upper_mark_eV": -1.0}, "B 2p": {"electrons_per_atom": 2.6, "centre_eV": -5.63, "lower_mark_eV": -10.7, "upper_mark_eV": -1.8}}, "states_at_the_fermi_level_per_eV_per_atom": 0.29, "mean_states_per_eV_per_atom_in_ranges_from_the_fermi_level": {"−1.5 to 0 eV": 0.33, "−0.3 to 0 eV": 0.34, "0 to 0.3 eV": 0.25, "0 to 1.5 eV": 0.22}, "shares_at_the_fermi_level_percent": {"Ni 3d": 41, "B 2p": 35, "Hf 5d": 18, "the rest": 5}, "states_at_the_fermi_level_per_eV_per_atom_of_its_element": {"Hf 5d": 0.32, "Ni 3d": 0.73, "B 2p": 0.16}}, "ground_state": {"method": "r²SCAN", "program": "our DFT code", "energy_above_hull_meV_per_atom": 49, "magnetic_order": "none"}, "notes_on_the_results": {"notes": ["Within 1.5 eV of the Fermi level the density of states, per eV and atom and averaged over about 0.1 eV, is highest (0.39) at −1.40 eV. Within 1.5 eV of the Fermi level it is lowest (0.18) at +1.20 eV."]}, "run_times": {"this_property": ["Our DFT code, r²SCAN single point with density of states (24 atoms, 264 k-points, 1,440-point k-mesh for the density of states): 77 s on 16 vCPUs (Intel Xeon)."]}}